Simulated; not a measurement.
{"series": "Knocking atoms off bare TiN(100), then modified (added O: 4 in the cell, or 5.6 per nm²), along the normal", "what_changes": "the kicked atoms", "about": "These values are gathered from the members' own records, and the series may have further members that aren't given here. A pair of members is compared in the methods that have both. The methods disagree on it if two put it in opposite orders, each by more than any stated margin, and it's otherwise too close to tell if one is within that margin. Signs are counted likewise. A percentage is null where the mean size is within the margin. Agreement between methods doesn't show that they're right.", "quantities": [{"quantity": "the least kick that takes it off, in eV", "methods_and_checks": ["Molecular dynamics in r²SCAN in VASP, on few k-points, with each threshold found to within 3%. Where surfaces are compared, each has one site, chosen for its few bonds to the host, and beside a foreign atom if any is. It needn't be the easiest site. A group's atoms all get the same velocity, and the threshold for a recoil of just one of them could be quite different. A sample was searched again in other functionals. Three thresholds in r²SCAN were checked against electron-beam damage. A threshold's largest part is the energy to free an atom, which was checked by 24 elements' cohesive energies, without zero-point or spin–orbit terms. In r²SCAN those are a mean of 0.36 eV (6%) off, and the differences between elements 0.51 eV (25%), of which 94% have the right sign. The three thresholds meet the marks that were set beforehand, and those differences miss theirs, of 20%. Neither check has a surface of this sort, so it's unchecked."], "members": [{"member": "O from atom 40, with 2 bonds to Ti", "r²SCAN": 9.62}, {"member": "TiO₂ from atom 37, with 4 bonds to N and Ti", "r²SCAN": 16.3}]}, {"quantity": "the frozen removal energy, in eV", "methods_and_checks": ["In VASP, on few k-points. The energy to take the kicked atoms far away with every atom frozen, theirs and the slab's, as single points on the r²SCAN structure. The slab and the free atoms are each neutral, and each the lowest that a few starting spins led to. The other methods start from r²SCAN's electronic states, and only rVV10 has long-range dispersion. Nothing relaxes, so it's more than a desorption energy. It can't be measured."], "members": [{"member": "O from atom 40, with 2 bonds to Ti", "r²SCAN": 8.62, "r²SCAN+rVV10": 8.69, "PBEsol": 9.07, "RPBE": 8.14}, {"member": "TiO₂ from atom 37, with 4 bonds to N and Ti", "r²SCAN": 11.85, "r²SCAN+rVV10": 12.21, "PBEsol": 11.74, "RPBE": 9.87}], "agreement": {"margin": 0.1, "all methods": {"on_each_member's_sign": {"agree": 2, "disagree": 0}, "on_each_pair's_order": {"agree": 1, "disagree": 0}}, "r²SCAN+rVV10 against r²SCAN": {"on_each_member's_sign": {"agree": 2, "disagree": 0}, "on_each_pair's_order": {"agree": 1, "disagree": 0}, "mean_difference": 0.215, "mean_absolute_difference_as_percent_of_the_mean_size": 2.1, "mean_absolute_difference_in_changes_between_members_as_percent_of_their_mean_size": 9.0}, "PBEsol against r²SCAN": {"on_each_member's_sign": {"agree": 2, "disagree": 0}, "on_each_pair's_order": {"agree": 1, "disagree": 0}, "mean_difference": 0.17, "mean_absolute_difference_as_percent_of_the_mean_size": 2.7, "mean_absolute_difference_in_changes_between_members_as_percent_of_their_mean_size": 17.3}, "RPBE against r²SCAN": {"on_each_member's_sign": {"agree": 2, "disagree": 0}, "on_each_pair's_order": {"agree": 1, "disagree": 0}, "mean_difference": -1.23, "mean_absolute_difference_as_percent_of_the_mean_size": 12.0, "mean_absolute_difference_in_changes_between_members_as_percent_of_their_mean_size": 46.4}}}]}